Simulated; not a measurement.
{"formula": "V2RuIr", "space_group": "Amm2", "property": "plasma frequency and Fermi velocity", "method": {"name": "r²SCAN", "program": "The DFT code and BoltzTraP2 26.3.1", "known_error": "In our tests on 28 metals, its plasma frequencies missed the measured ones by 13% in the median and were mostly too high, most of all in the magnets Fe and FeSn, at 1.7 and 2.6 times the measured."}, "notes": ["BoltzTraP2 interpolated the bands from 448 irreducible k-points. The sums over the Fermi surface are at 300 K, without spin–orbit coupling. The plasma frequency is Drude's, unscreened. All electrons are taken to have one mean free path λ, which isn't calculated. Correlations that make electrons heavier are left out.", "These are the figures of the magnetic order that is given, and can change much with that order.", "The remaining notes are on the crystal's structure and ground state.", "r²SCAN can give a metal moments that are too large, or that the real one lacks, and can choose the wrong order."], "values": {"plasma_frequency_eV": 2.91, "rms_fermi_velocity_1e5_m_per_s": 2.79, "resistivity_times_mean_free_path_1e-16_ohm_m2": 17.5, "lowest_plasma_frequency_eV": 2.4, "highest_plasma_frequency_eV": 3.39, "resistivity_times_mean_free_path_along_best_axis_1e-16_ohm_m2": 13.9, "resistivity_times_mean_free_path_along_worst_axis_1e-16_ohm_m2": 21.5}, "structure": {"cell": {"a": 4.093, "b": 6.736, "c": 7.882}, "sites": [["V", "2a", 0, 0, 0], ["V", "2a", 0, 0, 0.4391], ["V", "2b", 0.5, 0, 0.1908], ["V", "2b", 0.5, 0, 0.7548], ["Ru", "4d", 0, 0.2221, 0.722], ["Ir", "4e", 0.5, 0.2189, 0.4732]], "relaxed_in": "r²SCAN", "starting_structure": "a calculated one from the Open Quantum Materials Database"}, "ground_state": {"method": "r²SCAN", "program": "dft", "energy_above_hull_meV_per_atom": 18, "magnetic_order": "antiferromagnetic"}, "notes_on_the_results": {"notes": ["The plasma frequency is 3.39 eV along a, 2.87 along c and 2.40 along b, with a root mean square of 2.91. On their own k-mesh, these sums have 0.57 states per eV and atom at the Fermi level.", "The resistivity times λ is 13.9 × 10⁻¹⁶ Ω m² along a, 18.9 along c and 21.5 along b, with a harmonic mean of 17.5."]}, "run_times": {"this_property": ["r²SCAN single point with band energies, 6 runs (16 atoms, 384 k-points, spin-polarised): from 52 s (bands at 69 k-points) to 2.5 min (bands at 320 k-points) on 16 vCPUs (AMD EPYC), summing to 9.9 min.", "BoltzTraP2, band interpolation and Boltzmann transport, 3 runs (16 atoms, 22 bands): from 6 s (69 irreducible k-points) to 8 s (448 irreducible k-points) on 4 vCPUs (AMD EPYC), summing to 20 s.", "Together these used 2.7 vCPU-hours."]}}